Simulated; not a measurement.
{"formula": "LaY5Sc2", "space_group": "Pbam", "property": "magnetic ground state among collinear orders", "method": {"name": "r²SCAN", "program": "dft", "known_error": "On metals with no moment on V to Ni or in an f shell in our tests, it told rightly whether a magnet has a net moment or is an antiferromagnet in 4 of 7, gave moments to 7 of 18 that have no magnetic order, and made weak magnets' moments several times too large. Its competing phases and elements may have used any of our builds. Put on one zero, their energies agreed within 0.13 meV per atom in nine of ten, but about one magnetic run in fifty ended in another state."}, "notes": ["The moments are spins alone, and a site's is that within a sphere whose radius is about 0.4 of its atom's shortest bond.", "A label such as Y2 counts that element's sites, in the structure's order.", "r²SCAN can give a metal moments that are too large, or that the real one lacks, and can choose the wrong order."], "caution": "Some of these results are doubtful; see the notes after them.", "structure": {"cell": {"a": 11.464, "b": 12.26, "c": 7.257}, "sites": [["La", "4g", 0.2467, 0.425, 0], ["Y", "4e", 0, 0, 0.2562], ["Y", "4g", -0.001, 0.7467, 0], ["Y", "4h", -0.0003, 0.2542, 0.5], ["Y", "8i", 0.2498, 0.6712, 0.2578], ["Sc", "4f", 0, 0.5, 0.2716], ["Sc", "4h", 0.2441, 0.4218, 0.5]], "relaxed_in": "r²SCAN", "starting_structure": "a calculated one from the Alexandria database"}, "values": {"magnetic_order": "antiferromagnetic", "kind_of_order_is_decided_in_this_method": true, "net_moment_μB_per_formula_unit": 0.0, "site_moments_μB": {"La": [0.1, -0.1, 0.01, -0.01], "Y2": [0.2, -0.2, 0.02, -0.02], "Y3": [0.04, -0.04], "Y4": [0.29, -0.29, 0.08, -0.08], "Sc1": [0.63, -0.63], "Sc2": [0.19, -0.19, 0.08, -0.08]}, "list_of_orders": [{"order": "spins opposed in none of the Sc1–Y2 pairs at 3.55 Å and all of the Y1–Y2 pairs at 3.70 Å (0.7 μB on only half of the Sc)", "energy_meV_per_magnetic_atom": 0}, {"order": "the ground state's order (spins opposed in all of the Sc1–Y2 pairs at 3.55 Å)", "energy_meV_per_magnetic_atom": 4.7}, {"order": "spins opposed in all of the Y2–Y4 pairs at 3.55 Å, all of the Sc1–Y2 pairs at 3.55 Å and all of the Sc2–Y4 pairs at 3.56 Å", "energy_meV_per_magnetic_atom": 11.0}]}, "ground_state": {"method": "r²SCAN", "program": "dft", "energy_above_hull_meV_per_atom": 74}, "notes_on_the_results": {"notes": ["By their coarse meshes of k-points, the list's energies can be several meV off.", "Spins are parallel out to 7.26 Å, and opposed in half of the Sc1–Sc1 pairs at 8.39 Å and in half at 9.02 Å. That leaves out the Sc atoms with smaller moments. The spins form alternating (110) layers, 8.4 Å apart.", "This is the lowest state found from 53 collinear starts. The list's distances and energies, per magnetic atom, are from rougher runs with fewer k-points, on the structure relaxed from parallel spins. With the two compared states relaxed and with the full k-points, this state lies 9.7 meV per magnetic atom below the state that parallel spins led to. The order that is lowest in the list ends 9.7 meV per magnetic atom above this one. Some spins of a parallel start turned over by themselves, so there is no relaxed parallel state to compare with. The list leaves out further states, from +13.4 up. The atoms that count as magnetic here are half of the Sc.", "In its magnetic order, a distortion shifts atoms by up to 0.04 Å, which is averaged out in the structure that is given."]}}